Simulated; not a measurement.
{"formula": "Pd3Pt3In", "space_group": "P6_3/m", "property": "electric field gradients and quadrupole couplings", "method": {"name": "r²SCAN", "program": "our DFT code", "known_error": "These runs use our DFT code's usual PAW data, as the ground state did."}, "notes": ["The gradients are for atoms at rest. Vzz is the tensor's principal value of largest size. A coupling is the size of eQVzz/h, for the isotope's tabulated quadrupole moment Q (Stone, IAEA, INDC(NDS)-0833, 2021).", "Spin–orbit coupling is left out, which can move the gradients at and beside Pt and In. In our tests it moved some heavy elements' by next to nothing, and Bi's in Bi₂Se₃ by over half.", "We haven't compared a gradient at Pt with measurement, so the known error doesn't cover it.", "The gradients are those of the magnetic state, whose order, uneven filling of the orbitals or slight distortion can give a site a gradient or an asymmetry that the structure's symmetry forbids. Where it makes a site's atoms differ, the largest is given. An NQR line leaves out the hyperfine field of that order, which would split it."], "caution": "Some of these results are doubtful; see the notes after them.", "values": {"sites": {"Pd": {"Vzz_1e21_V_per_m2": 2.75, "asymmetry": 0.48, "isotope": "105Pd", "quadrupole_coupling_size_MHz": 44.0, "highest_NQR_line_MHz": 12.7}, "Pt": {"Vzz_1e21_V_per_m2": 1.0, "asymmetry": 0.76, "Vzz_axis": "at right angles to c (along its bonds to In and Pt)"}, "In": {"Vzz_1e21_V_per_m2": 3.88, "asymmetry": 0.0, "isotope": "115In", "quadrupole_coupling_size_MHz": 72.4, "highest_NQR_line_MHz": 12.1}}}, "structure": {"cell": {"a": 7.383, "c": 4.667}, "sites": [["Pd", "6h", 0.0439, 0.237, 0.25], ["Pt", "6h", 0.4662, 0.3774, 0.25], ["In", "2c", "1/3", "2/3", 0.25]], "relaxed_in": "r²SCAN", "starting_structure": "a calculated one from the Alexandria database"}, "ground_state": {"method": "r²SCAN", "program": "our DFT code", "energy_above_hull_meV_per_atom": 88, "magnetic_order": "ferromagnetic", "kind_of_order_is_decided_in_this_method": false}, "notes_on_the_results": {"notes": ["At Pt, a coarser mesh of k-points changes the gradient by 7%.", "By Löwdin's projections in our DFT code, Pt's d orbitals hold 9.07 electrons, and dxy + dx²−y² − (dxz + dyz)/2 − dz² is −0.03, with z along the axis of Vzz. These counts move charge from anions to cations, so they compare only between sites with like neighbours, and to about 0.03 electron. A positive imbalance makes Vzz more positive, but uneven p orbitals, which aren't counted, often outweigh it.", "The gradient at Pd and Pt is what is left of large parts that cancel. In our repeats of gradients over 0.3 × 10²¹ V/m² that passed our other checks, our DFT code's and VASP's sizes differed by over a quarter at 3 of 36 sites of Pd.", "At Pd and In, a coarser mesh of k-points may change the gradient by up to a quarter, or by 0.04 × 10²¹ V/m² where it is small.", "The remaining notes are on the crystal's structure and ground state.", "The magnetic order is undecided, since the lowest states are too close to rank with confidence. DFT often gives a metal weak moments that the real one lacks, so this one's may not be real."]}, "run_times": {"this_property": ["Our DFT code, r²SCAN single point with electric field gradients (14 atoms, 1,050 k-points, spin-polarised): 2.0 min on 16 vCPUs (Intel Xeon).", "Our DFT code, r²SCAN single point with electric field gradients on a coarser k-mesh as a check (14 atoms, 539 k-points, spin-polarised): 46 s on 16 vCPUs (Intel Xeon).", "Our DFT code, r²SCAN single point (14 atoms, 539 k-points, spin-polarised): 69 s on 16 vCPUs (Intel Xeon).", "Together these used 63 vCPU-minutes."]}}